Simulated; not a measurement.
{"formula": "Cs2CuICl6", "space_group": "I4/mmm", "property": "spin–orbit splittings at the band edges", "method": {"name": "r²SCAN with spin–orbit coupling", "program": "dft", "known_error": "In our tests on 11 semiconductors with no atom heavier than tellurium, r²SCAN's split-off energies were typically 5% under the measured ones (in Carrier and Wei, arXiv:cond-mat/0403409), while its gaps are usually too narrow, and its spin splittings have had only one test against measurement (Sakano et al., arXiv:1205.3005)."}, "notes": ["The bands, and so the gap, were made self-consistent with spin–orbit coupling, with no atom moved.", "The crystal has an inversion, which with time reversal keeps every level twofold, so no band's spins are split.", "Coordinates of k are in the reciprocal axes of the conventional cell.", "The remaining notes are on the crystal's structure and ground state.", "The ground state's two gaps alone don't show whether spin–orbit coupling has inverted the bands.", "r²SCAN+rVV10 puts Cu's and Ag's filled d levels too high, so such a compound's gap is typically 1 to 2 eV too narrow, and can close.", "With spin–orbit coupling a gap in r²SCAN+rVV10 is usually too narrow, unless the bands are inverted, so it needn't be nearer the real one than the gap without."], "caution": "Some of these results are doubtful; see the notes after them.", "values": {"r²SCAN_gap_without_the_coupling_eV": 0.35, "r²SCAN_gap_with_the_coupling_eV": 0.2, "valence_top_at": "zone-boundary point k = (0.5, 0.5, 0.5)", "conduction_bottom_at": "near k = (0, 0, 0.92)", "valence_spin_splitting_meV": 0, "valence_spin_splitting_coefficient_α_eV_Å": 0, "conduction_spin_splitting_meV": 0, "conduction_spin_splitting_coefficient_α_eV_Å": 0}, "structure": {"cell": {"a": 7.612, "c": 10.676}, "sites": [["Cs", "4d", 0, 0.5, 0.25], ["Cu", "2a", 0, 0, 0], ["I", "2b", 0, 0, 0.5], ["Cl", "4e", 0, 0, 0.2638], ["Cl", "8h", 0.2051, 0.2051, 0]], "relaxed_in": "r²SCAN+rVV10", "starting_structure": "a calculated one from the Alexandria database"}, "ground_state": {"method": "r²SCAN+rVV10", "program": "dft", "energy_above_hull_meV_per_atom": 32, "magnetic_order": "none"}, "notes_on_the_results": {"notes": ["In so narrow a gap the coupling may have inverted the bands, which this calculation doesn't check.", "Without the coupling, neither edge is a threefold level that lies clear of the other bands, so no split-off energy is given."]}, "run_times": {"this_property": ["r²SCAN single point, 2 runs (10 atoms): 4 s (3×3×3 k-mesh) and 7 s (5×5×5 k-mesh) on 4 vCPUs (AMD EPYC).", "r²SCAN single point with band energies, 3 runs (10 atoms, 75 k-points): from 7 s (bands at 10 k-points) to 13 s (bands at 61 k-points) on 4 vCPUs (AMD EPYC), summing to 28 s.", "r²SCAN+SOC single point with band energies (10 atoms, 75 k-points, with a search for the band edges over many further k-points): 16 s on 16 vCPUs (Intel Xeon).", "Together these used 6.9 vCPU-minutes."]}}